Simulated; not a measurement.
{"fragment": "O3", "formula": "O3", "covered_by": "Cl*, 6 in the cell, or 6.0 a nm²", "face": "Rh(111)", "about": "Part of a network of reactions for the thermal atomic layer deposition of Rh on itself. The slab was cut from the crystal at rev-vdW-DF2's lattice (a = 3.811 Å), and is 6.6 Å thick, with its lowest 50% of atoms held. In rev-vdW-DF2's tests of this slab with Cl, CO and an adatom, a finer k-mesh than the energies' moved an energy of adsorption by up to 0.01 eV (0.6%), a wider cell (where the site was the same) by 0.04 eV (2.1%), and more held layers by 0.06 eV (3.0%), where the percentages are of those energies' mean size. The clean slab has no moment in rev-vdW-DF2, but r²SCAN+rVV10 has a magnetic state that is 3 meV an atom lower, which isn't used.", "method": "Plane-wave PAW DFT in our DFT code. rev-vdW-DF2 made the structures and vibrations, from starts that learned potentials proposed, and r²SCAN+rVV10, optB88-vdW and RPBE are single points on those structures. optB88-vdW is close kin to rev-vdW-DF2, so their agreement shows little. RPBE has no dispersion, so it binds large fragments too weakly, to the slab and to each other. A star marks what is adsorbed. Energies are electronic, with no zero-point energy unless they say so. PET-MAD ran with D3 dispersion. The slab is Rh64, with its lowest 32 atoms held, in a cell of 1.01 nm² by 25 Å, with a dipole correction. Its k-mesh is 2×2 shifted for structures and 3×3 shifted for energies, which are extrapolated from a Gaussian smearing of 0.2 eV. Each energy had a search for lower electronic states. rev-vdW-DF2's also tested for a magnet, and the other methods have spin only where it found one. In a bond or a structure the slab's atoms are marked (s) and the layer's (l), and z is from the slab's highest atom under the layer alone. Atoms count as bonded within 1.22 times the sum of their covalent radii plus 0.1 Å, and hollows of different stacking aren't told apart. Wavenumbers are with the slab held still, so by the reduced mass the stretch of a bond to one of its atoms is too low, by up to about half where that atom is much the lighter. The layer is held still too, so the stretch of a heavy atom's bond to one of its light atoms can be several times too low. The layer's copies are spectators, and whatever the equation names is added to them. Every structure has that same count, which stay whole on the slab but are arranged anew, and its energy is taken against the layer alone, as its own search arranged it, which needn't be the lowest way. What is added can squeeze the spectators into the rest of a small cell, which can cost more than on a wide face at this coverage. Only a metal atom that is added, bare or in a complex, may bond to spectators, and not if one of its ligands is their like. Any other bond to one counts as another species, and so as another step. Whether such a layer would form, or last at a process's temperature, isn't tested here.", "the_layer_alone_in_rev-vdW-DF2": {"copies_by_their_bonds": {"Cl to 3 Rh": 4, "Cl to 2 Rh": 2}}, "known_errors": ["Against 9 binding energies of H, O and small molecules on Ru, Rh and Ir, derived from measurements, the mean absolute error was 0.33 eV (29% of the mean size) in rev-vdW-DF2, 0.49 (43%) in r²SCAN+rVV10, 0.33 (29%) in optB88-vdW and 0.29 (25%) in RPBE. In rev-vdW-DF2, all of them were too strong. RPBE's error is mostly that of NH₃ and two alkanes, which it binds too weakly or not at all. In rev-vdW-DF2, 7 differences between them of over 0.2 eV (0.61 on average) were 25% off, and 100% had the right sign. So rev-vdW-DF2 missed our pass mark (0.2 eV and 25%, with differences under 50% off and 85% right in sign). Trends between faces are barely tested. No measured case had a halogen, a precursor or a large ligand, or was on Mo or a compound.", "That check is of clean faces. Among spectators only two values were checked, water's binding among O on Ru and CO's barrier to burning among O on Rh (with 0.44 of a layer, against the measured 0.5), and the mean absolute error was 0.18 eV (20% of the mean size) in rev-vdW-DF2, 0.33 (37%) in r²SCAN+rVV10, 0.18 (21%) in optB88-vdW and 0.27 (30%) in RPBE. These are too few for a pass.", "A lower arrangement may exist. A fragment that is no step's reactant has seldom had such a start.", "Of 161 random states and tops on covered faces, a search twice as long from another seed found one lower by over 0.1 eV for 29 (18%), by 1.12 eV at most, and only a higher one for 25. It found one for 1 of the 2 that had none.", "In 14 random cases with no spin in the narrower cells, VASP's r²SCAN+rVV10 gave the saddles' heights over their two ends within 0.008 eV of this program's on average (1.0% of their mean size), and 0.04 eV at worst."], "search": "The learned potential PET-MAD relaxed 56 starts, and then 32 changes to the lowest. The starts brought the free molecule down onto the layer or into a hole in it, or took its poses from the clean face, so a lower form may lie behind a barrier. Some were set aside, as it broke up (27 starts). Another learned potential relaxed the lowest again. DFT relaxed 6 of the proposed structures.", "reaction": "O3(g) → O3*", "its_energy_eV": {"covered": {"rev-vdW-DF2": -2.18, "r²SCAN+rVV10": -2.48, "optB88-vdW": -2.31, "RPBE": -1.16, "range": "1.32 eV, 65% of their mean size (0.30 eV without RPBE)", "signs": "agree"}}, "entrance": "PET-MAD pressed the molecule through the layer onto the slab and lifted it off in several ways, and DFT relaxed only the highest point of the lowest one or two, with the height of its centre held and springs that keep its bonds from stretching far, which can raise it. A point whose layer then moved by over 0.8 Å is passed over, so the easiest way in may be lower. It lay 3.0 Å from the slab, and at -0.36 eV against the free molecule in rev-vdW-DF2. So no clear barrier over the gas was seen, but the potential may hide one further in. The layer moved by up to 0.4 Å in that relaxation, so a point further in may lie higher.", "in_rev-vdW-DF2": {"bonded": "O to 1 Rh; O to 2 Rh", "bonds_to_the_slab_Å": {"O1–Rh(s)": [1.96], "O3–Rh(s)": [2.11, 2.15]}, "own_bonds_Å": {"O1–O2": 1.4, "O2–O3": 1.43}, "bader_charge_e": -0.75, "bader_charges_e": {"O1": -0.36, "O2": 0.03, "O3": -0.42}, "work_function_eV": {"the_layer_alone": 5.45, "with_it": 5.86}, "wavenumbers_cm-1": "96 105 150 283 318 383 432 605 787", "to_the_nearest_spectators_Å": ["O3–Cl(l) 3.25", "O3–Cl(l) 3.36", "O2–Cl(l) 3.39"], "structure_Å": "O1 0.00 0.00 1.97; O2 -1.04 0.70 2.60; O3 -1.99 1.23 1.67; Rh(s) 0.10 -0.04 0.02; Rh(s) -2.59 0.02 -0.01; Rh(s) -1.30 2.28 -0.03; Cl(l) -4.01 3.77 1.82; Cl(l) -4.46 -1.04 1.94; Cl(l) 0.63 3.58 1.99"}, "notes": ["On the clean face it relaxed to O2* + O*."], "doubts": ["Some of these results are doubtful; see the notes after them."], "notes_on_the_results": {"doubts": ["In rev-vdW-DF2 3 of 6 starts of O3* didn't stay as they were. The lowest of those became O2* + O*, 1.57 eV below the given state, which may be short-lived.", "On PET-MAD 27 of 56 starts of O3* broke up, so it may split where it reaches the slab, as most of those starts put it in a ready hole in the layer. Its state is only the lowest that stayed whole."]}, "run_times": ["a search for a fragment's layers with the learned potential PET-MAD (80 atoms): 1,320 s on 16 vCPUs (AMD EPYC).", "anneals by molecular dynamics, and relaxations with a learned potential, and not DFT (70 atoms): 82 s on one shared H100.", "relaxations with a learned potential, and not DFT, 2 runs (70 to 73 atoms): 1 s each on one shared H100.", "rev-vdW-DF2 relaxation of a slab in our DFT code, 10 runs (70 to 73 atoms): 43 to 511 s each on 16 vCPUs (AMD EPYC, Intel Xeon).", "rev-vdW-DF2 single point on a slab in our DFT code, with a search for lower electronic states, 7 runs (70 to 73 atoms): 23 to 599 s each on 16 vCPUs (AMD EPYC, Intel Xeon).", "a search for a fragment's poses with the learned potential PET-MAD (67 atoms): 278 s on 16 vCPUs (AMD EPYC).", "a search for a fragment's poses among spectators with the learned potential PET-MAD (73 atoms): 704 s on 16 vCPUs (Intel Xeon).", "r²SCAN+rVV10 single point on a slab in our DFT code, with a search for lower electronic states, 3 runs (70 to 73 atoms): 138 to 401 s each on 16 vCPUs (AMD EPYC, Intel Xeon).", "optB88-vdW single point on a slab in our DFT code, with a search for lower electronic states, 3 runs (70 to 73 atoms): 42 to 250 s each on 16 vCPUs (AMD EPYC).", "RPBE single point on a slab in our DFT code, with a search for lower electronic states, 3 runs (70 to 73 atoms): 34 to 755 s each on 16 vCPUs (AMD EPYC, Intel Xeon).", "rev-vdW-DF2 force constants of an adsorbate by finite differences in our DFT code (73 atoms): 524 s on 16 vCPUs (Intel Xeon).", "rev-vdW-DF2 relaxation with a molecule's height held in our DFT code, with the learned potential PET-MAD choosing the steps, 2 runs (73 atoms): 171 to 231 s each on 16 vCPUs (Intel Xeon)."]}